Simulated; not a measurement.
{"formula": "SrPdTe", "space_group": "I4_1md", "property": "band gap", "method": {"name": "HSE06, without phonons or spin–orbit coupling, but for the values that name the coupling", "program": "dft", "known_error": "In our tests on nine compounds of Pd, Pt or Ir without moments, none an oxide, fluoride or chloride, HSE06 missed the measured gap by 0.3 eV on average, either way."}, "notes": ["HSE06's band edges were sought on its k-mesh, at points where the ground state's bands lie at or near their edges, and where its own levels pointed to a narrower gap. So a place that symmetry doesn't fix is usually taken from those bands, and is only rough.", "The change that spin–orbit coupling makes to the gap is from HSE06 made self-consistent with it.", "Coordinates of k are in the reciprocal axes of the conventional cell."], "values": {"band_gap_eV": 0.6, "gap_type": "indirect", "valence_top_at": "near k = (0.37, 0, 1)", "conduction_bottom_at": "near k = (0.49, 0.49, 0.03)", "least_direct_gap_eV": 0.94, "least_direct_gap_at": "near k = (0.4, 0, 1)", "band_gap_with_spin_orbit_eV": 0.55, "least_direct_gap_with_spin_orbit_eV": 0.91}, "structure": {"cell": {"a": 4.452, "c": 16.213}, "sites": [["Sr", "4a", 0, 0, 0], ["Pd", "4a", 0, 0, 0.4223], ["Te", "4a", 0, 0, 0.5851]], "relaxed_in": "r²SCAN+rVV10", "starting_structure": "a calculated one from the Alexandria database"}, "ground_state": {"method": "r²SCAN+rVV10", "program": "dft", "energy_above_hull_meV_per_atom": 104, "band_gap_eV": 0.21, "band_gap_with_spin_orbit_eV": 0.17, "magnetic_order": "none"}, "notes_on_the_results": {"notes": ["The remaining notes are on the crystal's structure and ground state.", "Another structure of this formula, one from Alexandria in space group P6_3/mmc, lies 36 meV per atom below the crystal."]}, "run_times": {"this_property": ["HSE06 single point with band energies, 3 runs (6 atoms): from 10 s (25 k-points, bands at 3 k-points) to 26 s (147 k-points, bands at 10 k-points) on 16 vCPUs (AMD EPYC), summing to 62 s.", "HSE06 single point (6 atoms, 147 k-points): 15 s on 16 vCPUs (AMD EPYC).", "HSE06+SOC single point with band energies (6 atoms, 25 k-points, bands at 3 k-points): 51 s on 16 vCPUs (AMD EPYC).", "Together these used 34 vCPU-minutes."]}}